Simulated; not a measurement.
{"material": "amorphous Sb₃₂As₂₈S₄₀", "family": "infrared chalcogenide glasses", "design": {"base": "As", "second": "S", "second_percent": 40, "third": "Sb", "third_percent": 32, "fourth": null, "fourth_percent": 0}, "nominal_atomic_percent": {"As": 28.0, "S": 40.0, "Sb": 32.0}, "method": "One cell of this glass, which learned potentials quenched from the melt and DFT then relaxed. One cell's values scatter about the glass's. The melts were cooled under a load, which was chosen to bring six trial glasses near their measured densities. So fast a quench leaves more disorder than a real glass has, and the composition may really crystallise or unmix. VASP then calculated the cells in r²SCAN+rVV10 at one k-point, without spin. A learned potential proposes how the ions follow a strain or a field, and directions in which it slides are pinned. That can leave one cell's modulus a fifth too high. The moduli are Voigt's averages, an upper bound. Neighbours are counted within 0.4 Å of the sum of their covalent radii but not across four-membered rings, and their means are over the atoms. The mean bond length averages each kind of bond's median. The formation energy is from the elements' crystals and molecules, with no correction. The electrons' responses are plain r²SCAN's. The spectrum is of independent electrons on a finer mesh, with the empty bands raised by HSE06's shift. Tauc's line is fitted where α is 100,000 to 400,000 per cm. The index is at 1550 nm, from that spectrum alone. The index leaves out the defects' absorption, below the Tauc gap or under 0.25 eV in r²SCAN. A nearly gapless cell's index can be a fifth from the others'.", "check_against_measurements": {"summary": "Against measurements on chalcogenide films and glasses, this method's mean error, and its root-mean-square error in a change, were: density 3% low and 4% (32 cases, and 1 with no value); Young's modulus 14% low and 20% (32 cases); index 7% high and 11% (18 cases); dielectric constant κ 4% high and 24% (8 cases, and 2 with no value); Tauc gap 22% low and 29% (27 cases). Over amorphous materials of all sorts, they were 1% high and 2% for 50 bond lengths, and 1% high and 13% for 53 coordination numbers. Between like materials the Tauc gap did no better than predicting no change. There were too few cases to judge dielectric constant κ. No formation energy or thermal conductivity was compared.", "properties": {"density": {"bar": "met", "least_change_taken_as_resolved": "10%"}, "Young's modulus": {"bar": "missed, with an error in a change of 20%, against a bar of 13% and 44% for predicting no change", "least_change_taken_as_resolved": "22%"}, "refractive index": {"bar": "missed, with an error in a change of 11%, against a bar of 3.5% and 22% for predicting no change", "least_change_taken_as_resolved": "13%"}, "mean bond length": {"bar": "missed, with an error in a change of 2.7% among films, against a bar of 2% and 22% for predicting no change", "least_change_taken_as_resolved": "4%"}, "mean coordination number": {"bar": "missed, with an error in a change of 13% (15% among films), against a bar of 10% and 69% for predicting no change", "least_change_taken_as_resolved": "17%"}}, "failed": {"Tauc gap, between like materials": "an error in a change of 29%, against a bar of 9% and 24% for predicting no change"}}, "atoms_in_the_cell": {"As": 28, "S": 40, "Sb": 32}, "density_g_per_cm3": 4.385, "youngs_modulus_gpa": 16.642, "mean_coordination": 2.6, "mean_bond_length_angstrom": 2.519, "formation_energy_ev_per_atom": -0.072, "bulk_modulus_gpa": 17.576, "shear_modulus_gpa": 6.199, "failures": [], "structure_from_the_learned_potential": {"cubic_cell_side_angstrom": 13.939, "positions_angstrom": {"As": [[4.548, 12.408, 1.563], [6.39, 2.257, 12.039], [0.455, 8.672, 12.768], [12.523, 7.75, 1.61], [7.473, 3.266, 0.042], [12.672, 1.704, 2.929], [0.981, 1.769, 1.714], [2.631, 13.585, 8.92], [12.089, 9.768, 4.623], [2.842, 10.842, 6.703], [8.311, 2.463, 10.537], [4.464, 12.392, 5.625], [6.508, 0.015, 12.995], [3.801, 6.066, 2.217], [12.044, 7.9, 13.138], [2.989, 1.578, 3.168], [0.496, 10.501, 4.388], [0.332, 10.875, 1.882], [2.366, 10.029, 10.204], [4.382, 0.549, 0.231], [7.963, 7.314, 9.732], [0.931, 8.558, 1.27], [6.593, 6.234, 7.941], [5.707, 12.726, 10.86], [3.599, 13.91, 11.117], [2.276, 11.963, 11.833], [7.991, 5.283, 12.687], [8.533, 4.59, 2.742]], "S": [[4.549, 4.656, 0.555], [7.256, 9.467, 9.68], [7.916, 3.312, 6.71], [6.27, 0.181, 9.09], [8.901, 8.88, 12.977], [4.448, 2.166, 6.162], [4.73, 5.006, 4.002], [9.731, 1.55, 4.625], [10.554, 5.03, 9.319], [1.313, 0.122, 6.166], [1.311, 6.574, 12.381], [13.24, 5.47, 6.803], [9.542, 2.378, 0.214], [8.833, 12.203, 13.065], [0.855, 1.595, 11.89], [11.271, 0.52, 11.529], [12.0, 8.271, 10.182], [12.948, 4.286, 0.281], [1.356, 7.746, 8.424], [1.675, 5.228, 2.413], [9.989, 10.372, 7.581], [4.168, 9.251, 3.433], [12.703, 13.52, 3.541], [0.471, 10.896, 9.329], [6.684, 0.135, 3.355], [8.968, 11.919, 4.546], [10.757, 4.592, 3.052], [1.023, 8.324, 4.695], [9.752, 5.839, 6.053], [5.566, 10.141, 12.775], [3.992, 10.398, 8.609], [6.619, 9.261, 6.073], [6.847, 7.539, 1.676], [3.067, 5.0, 8.015], [13.321, 2.849, 4.777], [9.559, 8.141, 3.689], [12.255, 11.209, 12.716], [9.846, 0.41, 7.849], [13.39, 2.088, 8.564], [4.647, 4.958, 11.055]], "Sb": [[13.248, 9.053, 8.197], [10.047, 10.646, 11.626], [0.694, 5.416, 8.82], [11.046, 11.863, 5.865], [9.137, 13.817, 2.95], [6.442, 3.631, 8.624], [7.539, 6.751, 4.028], [2.856, 3.635, 4.934], [11.638, 10.261, 2.033], [7.504, 10.426, 0.365], [8.598, 13.82, 9.879], [5.99, 10.739, 4.15], [11.4, 6.608, 4.292], [2.758, 12.836, 3.576], [0.151, 0.118, 10.001], [5.537, 6.327, 12.913], [10.361, 7.352, 8.391], [4.333, 6.7, 9.341], [10.591, 2.85, 11.987], [3.403, 10.62, 13.911], [11.136, 4.061, 7.16], [12.953, 5.593, 12.113], [11.782, 13.404, 13.734], [2.374, 1.932, 7.576], [12.952, 0.897, 6.277], [0.809, 13.825, 13.701], [7.993, 0.905, 6.26], [1.433, 4.002, 0.273], [3.323, 8.424, 5.595], [7.566, 10.866, 7.671], [8.997, 6.495, 0.924], [5.579, 2.036, 2.15]]}}, "structure_relaxed_by_dft": {"cubic_cell_side_angstrom": 14.02, "positions_angstrom": {"As": [[4.849, 12.335, 1.4], [6.246, 2.305, 11.823], [0.637, 8.655, 13.033], [12.754, 7.695, 1.66], [7.192, 3.401, 13.835], [12.337, 1.638, 2.962], [0.644, 1.467, 2.084], [2.643, 13.717, 8.981], [12.225, 9.711, 4.713], [3.037, 11.205, 6.605], [8.235, 2.724, 10.444], [4.831, 12.542, 5.531], [6.826, 0.058, 12.657], [3.728, 5.918, 2.152], [12.231, 7.904, 13.267], [3.569, 1.613, 2.738], [0.497, 10.623, 4.512], [0.348, 10.958, 1.999], [2.455, 10.176, 10.1], [4.864, 0.411, 0.142], [7.854, 7.455, 9.872], [1.052, 8.642, 1.462], [6.585, 6.379, 7.968], [5.736, 12.746, 10.768], [3.636, 13.955, 11.207], [2.236, 12.033, 11.842], [7.751, 5.43, 12.562], [8.532, 4.529, 2.623]], "S": [[4.37, 4.54, 0.416], [7.219, 9.607, 9.687], [7.957, 3.404, 6.638], [6.305, 0.106, 8.999], [8.878, 8.968, 13.021], [4.625, 2.275, 6.43], [4.81, 4.923, 3.9], [9.69, 1.578, 4.599], [10.822, 5.269, 9.548], [1.628, 0.583, 6.006], [1.518, 6.53, 13.04], [13.504, 5.504, 6.946], [9.195, 2.318, 0.086], [8.863, 12.204, 13.987], [0.864, 1.619, 11.981], [11.384, 0.881, 11.593], [11.536, 8.809, 10.429], [12.899, 4.252, 0.324], [0.719, 7.416, 9.931], [1.66, 5.014, 2.604], [9.995, 10.471, 7.696], [4.242, 9.392, 3.371], [12.434, 13.488, 3.583], [0.574, 10.834, 9.038], [6.957, 13.742, 3.326], [9.13, 11.858, 4.62], [10.747, 4.507, 2.887], [1.149, 8.482, 4.885], [10.029, 5.926, 6.131], [5.539, 10.121, 12.731], [4.107, 10.613, 8.533], [6.78, 9.252, 6.004], [6.781, 7.39, 1.724], [2.959, 5.744, 7.629], [13.085, 2.797, 4.819], [9.72, 8.003, 3.558], [12.12, 11.499, 12.703], [9.875, 0.461, 7.796], [13.461, 2.035, 8.544], [4.341, 5.041, 10.912]], "Sb": [[13.252, 8.78, 8.582], [9.756, 11.053, 11.971], [0.897, 5.153, 8.905], [11.183, 11.837, 5.941], [9.484, 13.726, 3.032], [6.392, 3.71, 8.474], [7.663, 6.68, 4.015], [3.046, 3.331, 4.729], [11.768, 10.18, 2.109], [7.339, 10.249, 0.481], [8.639, 0.13, 9.875], [6.199, 10.728, 4.054], [11.55, 6.455, 4.167], [3.17, 13.077, 3.426], [0.158, 0.145, 10.11], [5.187, 6.297, 12.88], [10.26, 7.545, 8.625], [4.31, 6.951, 9.313], [10.384, 3.1, 12.129], [3.42, 10.678, 13.869], [11.347, 4.222, 7.363], [13.32, 5.615, 12.308], [11.73, 13.686, 13.749], [2.533, 2.065, 7.795], [13.208, 0.826, 6.315], [0.661, 13.964, 13.85], [7.993, 0.95, 6.237], [1.226, 3.591, 0.593], [3.504, 8.724, 5.608], [7.576, 10.936, 7.614], [8.894, 6.434, 0.77], [6.168, 1.736, 2.183]]}}, "run_times": ["melt and quench on a learned NEP in LAMMPS, and an anneal on PET-MAD-S 1.6, 6 runs (100 atoms): 890 to 1,351 s each on 4 vCPUs (AMD EPYC).", "r²SCAN+rVV10 relaxation in VASP, 6 runs (100 atoms): 301 to 1,568 s each on 16 vCPUs (AMD EPYC).", "r²SCAN response to a field in VASP, 3 runs (100 atoms): 1,435 to 3,925 s each on 16 vCPUs (AMD EPYC).", "r²SCAN+rVV10 force constants in VASP, 3 runs (100 atoms): 399 to 472 s each on 16 vCPUs (AMD EPYC, Intel Xeon).", "r²SCAN+rVV10 elastic constants in VASP, 6 runs (100 atoms): 712 to 1,285 s each on 16 vCPUs (AMD EPYC, Intel Xeon).", "HSE06 levels in VASP, 4 runs (100 atoms): 136 to 244 s each on 16 vCPUs (AMD EPYC).", "r²SCAN optical spectrum in VASP, 4 runs (100 atoms): 357 to 744 s each on 16 vCPUs (AMD EPYC).", "r²SCAN response to a field in VASP, with no result: 8,229 s on 16 vCPUs (AMD EPYC)."]}